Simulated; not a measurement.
{"formula": "BaLa3", "space_group": "R-3m", "property": "plasma frequency and Fermi velocity", "method": {"name": "r²SCAN", "program": "The DFT code and BoltzTraP2 26.3.1", "known_error": "In our tests on 28 metals, its plasma frequencies missed the measured ones by 13% in the median and were mostly too high, most of all in the magnets Fe and FeSn, at 1.7 and 2.6 times the measured."}, "notes": ["BoltzTraP2 interpolated the bands from 10410 irreducible k-points. The sums over the Fermi surface are at 300 K, without spin–orbit coupling, averaged over magnetic domains. The plasma frequency is Drude's, unscreened. All electrons are taken to have one mean free path λ, which isn't calculated. Correlations that make electrons heavier are left out.", "These are the figures of the magnetic order that is given, and can change much with that order."], "caution": "The crystal's structure or ground state is in some doubt; see the notes after the results.", "values": {"plasma_frequency_eV": 2.28, "rms_fermi_velocity_1e5_m_per_s": 2.68, "resistivity_times_mean_free_path_1e-16_ohm_m2": 27.4, "lowest_plasma_frequency_eV": 2.19, "highest_plasma_frequency_eV": 2.45, "resistivity_times_mean_free_path_along_best_axis_1e-16_ohm_m2": 24.0, "resistivity_times_mean_free_path_along_worst_axis_1e-16_ohm_m2": 29.4}, "structure": {"cell": {"a": 3.886, "c": 39.262}, "sites": [["Ba", "3a", 0, 0, 0], ["La", "3b", 0, 0, 0.5], ["La", "6c", 0, 0, 0.2435]], "relaxed_in": "r²SCAN", "starting_structure": "a calculated one from the Alexandria database"}, "ground_state": {"method": "r²SCAN", "program": "dft", "energy_above_hull_meV_per_atom": 81, "magnetic_order": "antiferromagnetic"}, "notes_on_the_results": {"notes": ["The plasma frequency is 2.19 eV in the ab plane and 2.45 along c, with a root mean square of 2.28. On their own k-mesh, these sums have 1.19 states per eV and atom at the Fermi level.", "The resistivity times λ is 29.4 × 10⁻¹⁶ Ω m² in the ab plane and 24.0 along c, with a harmonic mean of 27.4.", "The remaining notes are on the crystal's structure and ground state.", "Only some starts reach its moments, and DFT often gives such a metal moments that the real one lacks, so this one's may not be real.", "In its magnetic order, a distortion strains the crystal by up to 1.4% and shifts atoms by up to 0.04 Å, which is averaged out in the structure that is given."]}, "run_times": {"this_property": ["r²SCAN single point with band energies, 24 runs (8 atoms, 320 k-points, spin-polarised): from 36 s (bands at 320 k-points) to 4.9 min (bands at 1,041 k-points) on 16 vCPUs, summing to 53 min.", "BoltzTraP2, band interpolation and Boltzmann transport, 4 runs (8 atoms): from 3 s (18 bands, 82 irreducible k-points) to 11 s (20 bands, 1,278 irreducible k-points) on 4 vCPUs (AMD EPYC), summing to 21 s.", "BoltzTraP2, band interpolation and Boltzmann transport, 2 runs (8 atoms, 20 bands): 33 s (3,597 irreducible k-points) and 4.8 min (10,410 irreducible k-points) on 32 vCPUs (Intel Xeon).", "Together these used 17 vCPU-hours."]}}